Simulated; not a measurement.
{"formula": "Ba2GeSi3O10", "space_group": "P2_1", "property": "orbital make-up of the electronic states", "method": {"name": "r²SCAN, with Löwdin's projections of the states", "program": "our DFT code", "known_error": "In our tests on 61 crystals, our DFT code and VASP agreed within 0.05 eV on a centre and 1 point on a share nine times in ten, but another choice of orbitals often changes a share by 10 to 60% of itself, and typically moves a centre by 0.1 eV, or by 0.3 for an early metal's d and 0.7 for a metal's p."}, "notes": ["Our DFT code projects the states on free atoms' orbitals, made orthogonal by Löwdin's method, and our own script averages over energy, so counts and shares are approximate.", "A shell's centre is the mean energy of the middle 80% of its filled states, over all its element's atoms, and its marks are the means around their 10% and 90% points. Its count includes its share of the bonds, so a formally empty shell has one too.", "What a shell has below the lowest energy that is counted, as in the 2s bands of N, O and F, is left out, so its count can be short.", "Energies are from the valence-band top, and states are counted down to −12 eV, or −17 for Ba 5p and Ge 4s. A shell may have gaps between its marks, so its centre is a mean and needn't be a level. Weight in a distant band can pull a mark far out, and the centre too.", "The shares of the highest filled and the lowest empty state are means over any states that are degenerate with them. Those within 0.3 eV can differ, since a flatter band nearby can outweigh that state.", "The empty d shell of Ba is projected on for the shares, and not for the counts.", "The d shell of Ba is wide enough to take in part of the neighbours' states, so its weight in the filled states can be too high.", "These states are calculated without spin–orbit coupling, which would split Ba 5p.", "The remaining notes are on the crystal's structure and ground state.", "The gap in r²SCAN is typically 20 to 30% too narrow, by our tests."], "caution": "Some of these results are doubtful; see the notes after them.", "structure": {"cell": {"a": 4.652, "b": 13.674, "c": 7.772, "beta": 90.14}, "sites": [["Ba", "2a", 0.0354, 0, 0.0022], ["Ba", "2a", 0.4606, 0.9133, 0.4984], ["Ge", "2a", 0.3893, 0.6405, 0.2963], ["Si", "2a", 0.1136, 0.277, 0.8048], ["Si", "2a", 0.1163, 0.2742, 0.204], ["Si", "2a", 0.3828, 0.641, 0.7064], ["O", "2a", 0.0064, 0.8693, 0.7071], ["O", "2a", 0.0238, 0.8714, 0.2782], ["O", "2a", 0.0751, 0.6759, 0.1862], ["O", "2a", 0.0935, 0.6781, 0.8073], ["O", "2a", 0.2105, 0.2987, 0.0046], ["O", "2a", 0.2808, 0.6159, 0.5088], ["O", "2a", 0.407, 0.237, 0.3045], ["O", "2a", 0.4041, 0.248, 0.6961], ["O", "2a", 0.4826, 0.0355, 0.7904], ["O", "2a", 0.493, 0.0454, 0.2066]], "relaxed_in": "r²SCAN", "starting_structure": "a calculated one from the Materials Project"}, "values": {"filled_shells": {"Ba 5p": {"electrons_per_atom": 5.9, "centre_eV": -9.85, "lower_mark_eV": -10.0, "upper_mark_eV": -9.0}, "Ge 4s": {"electrons_per_atom": 0.6, "centre_eV": -7.81, "lower_mark_eV": -12.9, "upper_mark_eV": -3.8}, "Ge 4p": {"electrons_per_atom": 1.0, "centre_eV": -4.4, "lower_mark_eV": -7.0, "upper_mark_eV": -1.4}, "Si 3p": {"electrons_per_atom": 0.9, "centre_eV": -4.32, "lower_mark_eV": -7.3, "upper_mark_eV": -1.2}, "O 2p": {"electrons_per_atom": 5.2, "centre_eV": -2.35, "lower_mark_eV": -6.4, "upper_mark_eV": -0.3}}, "shares_within_0.3_eV_of_the_valence_band_top_percent": {"O 2p": 94, "Si 3p": 2, "Ba 5d": 1, "the rest": 3}, "shares_within_0.3_eV_of_the_conduction_band_bottom_percent": {"Ge 4s": 11, "O 2p": 9, "Ba 5d": 2, "Si 3p": 1, "Ge 4p": 1, "the rest": 76}, "shares_of_the_highest_filled_state_percent": {"O 2p": 96, "Si 3p": 1, "the rest": 3}, "shares_of_the_lowest_empty_state_percent": {"Ge 4s": 10, "O 2p": 7, "Ba 5d": 2, "Si 3p": 1, "the rest": 81}}, "ground_state": {"method": "r²SCAN", "program": "our DFT code", "energy_above_hull_meV_per_atom": 17, "magnetic_order": "none"}, "notes_on_the_results": {"notes": ["The highest energy at which Ba 5p holds most of the states is −9.69 eV, and the next band begins 0.75 eV above that.", "The rest of the states lies in shells that aren't named, such as most elements' outer s, or in no orbital, as between the atoms. At the conduction-band bottom it is so large that the named shells are a poor description. Most metals' empty p shells aren't projected on, so their neighbours' counts and shares take in part of that weight."]}, "run_times": {"this_property": ["Our DFT code, r²SCAN single point with density of states, 2 runs (32 atoms, 72 k-points, 336-point k-mesh for the density of states): 2.9 to 3.4 min each on 16 vCPUs (AMD EPYC).", "Of these, the runs added for the analysis of the shells (methods run: r²SCAN) used 55 vCPU-minutes.", "Of these, the runs added for the analysis of the band edges (methods run: r²SCAN) used 46 vCPU-minutes.", "A calculation may also rest on runs that weren't added for it."]}}